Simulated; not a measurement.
{"material": "amorphous SiO₂/largely crystalline HfO₂ with an oxide layer of 50% B and 50% Ra", "family": "dipole layers between amorphous silica and largely crystalline hafnia", "design": {"dopant": "Ra", "codopant": "B", "share": 50}, "added_cations_1e14_per_cm2": {"B": 3.63, "Ra": 3.63}, "method": "Learned potentials made this structure. NEP89 quenched the two films, and PET-MAD relaxed them, and then, with every mass set to 25 u, melted the middle of the stack at 5000 K, held it at 3200 K for 4.5 ps, cooled it to 1400 K in 9 ps and then to 100 K, and relaxed it. r²SCAN at 500 eV (PAW, Γ point, dipole correction) then relaxed it for up to 12 steps, towards 0.12 eV/Å. Atoms tagged 0 stayed where the potentials put them, and those tagged 2 moved as one body. The undoped stacks' and crystalline oxides' values were calculated beforehand in the DFT code, with the same PAW files. A threshold shift is the vacuum step of a blank, which is the same stack with a layer of HfO₂, less this stack's.", "check_against_measurements": "This method missed its check: for six elements, differences between mean shifts were 0.32 V off, where 0.25 was allowed and predicting no change gives 0.44. That supports a large change's direction, and not its size. The other quantities are unchecked. No measured shift was compared for B. No measured shift was compared for Ra.", "limits": "There is no silicon channel, gate metal or fixed charge, and the layer was put at the interface by hand. The potentials have no explicit long-range electrostatics. PET-MAD's energies favour large dipoles more than r²SCAN's do, so it probably exaggerates differences between layers. The slab's free faces can set its gap. The melt's height is fixed by an assumed volume for each oxide, which the added thickness mostly repeats.", "note": "This is one small glass. Its step scatters from glass to glass by 0.6 to 1.2 V, depending on the layer, so only the mean of many is a prediction. A state's shares are as the DFT code divides it among the atoms, and another division would give other shares.", "zero_of_the_shifts": "The blank only adds HfO₂ to HfO₂, which should shift nothing, yet its vacuum step lies 0.26 ± 0.05 V from that of the stack with no layer, for an unknown cause. So the zero of these shifts is unsure by about that much, and those from the blank were mostly more negative than the measured ones.", "threshold_shift_of_all_cells_V": {"mean": -0.933, "standard_error": 0.08, "cells": 128, "mean_from_the_stack_with_no_layer": -0.669}, "r2SCAN": {"vacuum_step_hafnia_less_silica_eV": -1.558, "slab_gap_eV": 3.88, "highest_filled_state_shares": {"O": 0.94, "Si": 0.05, "Hf": 0.0, "Ra": 0.01, "B": 0.0}, "lowest_empty_state_shares": {"O": 0.39, "Si": 0.0, "Hf": 0.61, "Ra": 0.0, "B": 0.0}, "threshold_shift_V": 0.784, "largest_force_left_eV_per_angstrom": 0.096, "dopants": {"B": {"effective_coordination_number": 2.79, "oxygen_bond_angstrom": 1.363, "share_of_its_oxygens_on_Si": 0.1, "share_of_its_oxygens_on_Hf": 0.5}, "Ra": {"effective_coordination_number": 6.26, "oxygen_bond_angstrom": 2.821, "share_of_its_oxygens_on_Si": 0.23, "share_of_its_oxygens_on_Hf": 0.59}}, "Si_O_Si_bridges": 48, "oxygens_on_one_Si": 1, "O_O_bonds": 0}, "structure_from_the_learned_potentials": {"cell_angstrom": [10.5, 10.5, 29.0], "elements": "O O O O O O Si O O O O Si O Si O O O O O O Si Si O O O Si O O Si Si O O Si O O O Si Si O O O Si O Si O Si O O O O O Si Si Si O O Si Si O Si O Si O Si O O O Si O O O Si O O O Hf O O O Hf Hf Hf O O O Hf Hf O O O O O O O O O O O Hf O O Hf O Hf O Hf O O Hf Hf O O Hf O O Hf Hf Hf O O O O O Hf Hf Hf O O O O O O Hf O O O Hf Hf O O Hf Hf O O Ra O B B O Ra Ra O B O Ra O O O O O B O", "tags": "100011010110110101000100011010111101001101001011100110001101101100100010121122221211212212122221111112212112212121122112222121111212211211122212111111111111111111", "positions_angstrom": [[0.985, 10.201, 16.36], [0.661, 9.747, 7.982], [6.392, 0.08, 5.717], [7.056, 6.276, 7.607], [9.427, 1.072, 11.568], [7.203, 5.835, 11.912], [3.548, 4.322, 8.229], [0.767, 2.996, 11.796], [1.014, 5.761, 5.359], [1.782, 9.238, 10.368], [6.153, 8.216, 12.597], [2.032, 4.522, 5.658], [4.128, 6.984, 11.432], [6.928, 9.452, 9.743], [0.21, 8.219, 5.864], [8.645, 2.148, 9.295], [8.786, 9.761, 6.707], [3.617, 5.377, 9.444], [6.623, 9.384, 8.132], [3.448, 2.837, 8.876], [7.683, 5.137, 8.538], [4.804, 8.455, 11.621], [4.848, 4.446, 7.26], [6.923, 8.059, 5.782], [3.56, 4.6, 5.006], [10.307, 6.124, 9.317], [5.048, 4.46, 11.564], [0.083, 6.417, 7.771], [1.557, 10.302, 9.176], [8.781, 2.547, 7.731], [7.464, 7.992, 10.366], [2.58, 4.887, 11.83], [2.01, 9.448, 11.937], [3.568, 9.303, 12.374], [0.452, 0.403, 5.604], [7.382, 3.21, 11.946], [10.4, 6.648, 6.16], [6.131, 1.59, 6.285], [0.692, 4.88, 9.933], [8.897, 7.709, 12.565], [1.228, 3.154, 5.209], [1.078, 4.536, 11.447], [7.602, 1.926, 6.844], [0.953, 1.858, 6.17], [0.074, 7.301, 10.416], [5.069, 4.354, 5.653], [8.783, 5.765, 9.545], [5.282, 9.147, 10.278], [6.665, 4.475, 9.605], [2.431, 1.623, 6.78], [10.278, 2.245, 7.224], [0.48, 1.45, 11.379], [8.422, 0.858, 10.252], [3.51, 1.493, 7.972], [5.62, 2.829, 5.333], [5.017, 1.381, 7.438], [7.402, 7.414, 11.841], [6.665, 4.415, 11.26], [8.871, 6.285, 5.674], [3.902, 5.442, 11.035], [0.893, 1.141, 9.854], [7.275, 6.494, 6.015], [6.906, 0.442, 10.721], [10.385, 7.372, 12.004], [2.263, 4.556, 7.27], [8.531, 4.134, 7.6], [8.652, 9.965, 9.507], [10.399, 9.663, 6.537], [6.222, 5.468, 5.26], [3.064, 0.186, 8.781], [0.973, 8.391, 12.647], [7.186, 9.444, 6.596], [9.403, 9.527, 18.206], [4.05, 10.289, 23.981], [7.656, 0.115, 16.386], [9.377, 8.098, 19.847], [9.286, 2.642, 21.98], [7.546, 7.849, 23.936], [7.552, 10.292, 23.984], [5.798, 3.89, 23.564], [5.627, 2.799, 19.838], [7.549, 1.232, 22.459], [9.463, 1.554, 18.319], [7.451, 1.812, 20.063], [4.048, 2.596, 23.931], [0.529, 0.208, 18.642], [4.052, 6.476, 22.458], [9.299, 0.112, 22.17], [4.054, 6.729, 20.377], [4.047, 5.04, 23.989], [3.959, 9.233, 19.971], [2.292, 2.636, 21.979], [0.553, 5.036, 23.994], [9.294, 7.89, 21.978], [5.801, 0.113, 22.167], [3.841, 3.999, 19.832], [8.681, 4.298, 18.822], [5.835, 9.814, 18.397], [2.264, 2.74, 19.915], [7.552, 6.732, 20.288], [0.431, 6.606, 14.745], [5.802, 9.141, 23.556], [5.795, 2.64, 21.976], [5.176, 3.208, 16.542], [7.548, 5.041, 23.993], [9.437, 2.84, 19.84], [7.571, 5.785, 16.332], [0.543, 2.594, 23.934], [9.296, 3.891, 23.568], [5.843, 8.311, 19.883], [5.801, 5.36, 22.174], [4.102, 1.434, 20.283], [7.549, 6.48, 22.464], [5.732, 6.974, 18.342], [6.964, 3.571, 15.713], [2.303, 9.138, 23.557], [0.553, 6.474, 22.461], [7.724, 0.221, 18.289], [3.746, 4.504, 16.941], [2.308, 7.885, 21.972], [7.542, 2.598, 23.937], [4.056, 7.847, 23.929], [9.301, 5.364, 22.182], [2.241, 7.93, 19.86], [4.049, 1.227, 22.456], [4.196, 5.63, 18.613], [0.54, 6.788, 20.345], [9.193, 6.995, 18.145], [0.561, 1.434, 20.362], [0.558, 7.844, 23.928], [7.655, 9.302, 19.984], [2.301, 5.358, 22.171], [9.3, 9.143, 23.562], [2.247, 1.486, 18.332], [9.004, 4.503, 14.983], [0.551, 10.285, 23.987], [7.537, 5.838, 18.395], [4.025, 0.142, 18.499], [0.72, 3.862, 19.53], [2.297, 0.11, 22.168], [0.548, 1.226, 22.461], [2.299, 3.89, 23.564], [0.259, 5.719, 12.484], [5.802, 7.889, 21.972], [9.229, 8.672, 15.654], [2.505, 6.655, 18.299], [2.216, 9.85, 16.823], [0.458, 5.565, 13.995], [4.633, 2.243, 15.003], [7.075, 1.541, 13.763], [2.159, 1.703, 14.784], [0.659, 4.218, 14.286], [9.908, 3.514, 14.602], [2.206, 9.348, 18.148], [0.585, 5.257, 17.322], [6.006, 4.339, 18.541], [5.299, 1.837, 18.036], [0.599, 9.289, 20.066], [9.826, 2.22, 14.573], [3.43, 10.299, 16.443], [7.813, 4.63, 15.677], [1.457, 0.476, 12.326]]}, "structure_after_r2SCAN": {"cell_angstrom": [10.5, 10.5, 29.0], "elements": "O O O O O O Si O O O O Si O Si O O O O O O Si Si O O O Si O O Si Si O O Si O O O Si Si O O O Si O Si O Si O O O O O Si Si Si O O Si Si O Si O Si O Si O O O Si O O O Si O O O Hf O O O Hf Hf Hf O O O Hf Hf O O O O O O O O O O O Hf O O Hf O Hf O Hf O O Hf Hf O O Hf O O Hf Hf Hf O O O O O Hf Hf Hf O O O O O O Hf O O O Hf Hf O O Hf Hf O O Ra O B B O Ra Ra O B O Ra O O O O O B O", "tags": "100011010110110101000100011010111101001101001011100110001101101100100010121122221211212212122221111112212112212121122112222121111212211211122212111111111111111111", "positions_angstrom": [[0.557, 9.853, 16.242], [0.661, 9.747, 7.982], [6.392, 0.08, 5.717], [7.056, 6.276, 7.607], [9.406, 1.028, 11.561], [7.177, 5.777, 11.877], [3.548, 4.322, 8.229], [0.765, 2.932, 11.796], [1.014, 5.761, 5.359], [1.795, 9.198, 10.355], [6.167, 8.168, 12.578], [2.032, 4.522, 5.658], [4.14, 6.936, 11.429], [6.921, 9.431, 9.742], [0.21, 8.219, 5.864], [8.644, 2.12, 9.282], [8.786, 9.761, 6.707], [3.604, 5.387, 9.428], [6.623, 9.384, 8.132], [3.448, 2.837, 8.876], [7.683, 5.137, 8.538], [4.796, 8.407, 11.617], [4.848, 4.446, 7.26], [6.923, 8.059, 5.782], [3.56, 4.6, 5.006], [10.309, 6.084, 9.309], [5.015, 4.407, 11.529], [0.083, 6.417, 7.771], [1.565, 10.279, 9.182], [8.781, 2.547, 7.731], [7.442, 7.95, 10.322], [2.534, 4.884, 11.785], [2.001, 9.383, 11.934], [3.558, 9.242, 12.363], [0.452, 0.403, 5.604], [7.342, 3.125, 11.876], [10.4, 6.648, 6.16], [6.131, 1.59, 6.285], [0.654, 4.799, 9.893], [8.882, 7.648, 12.514], [1.228, 3.154, 5.209], [1.049, 4.466, 11.41], [7.602, 1.926, 6.844], [0.953, 1.858, 6.17], [0.104, 7.241, 10.416], [5.069, 4.354, 5.653], [8.777, 5.763, 9.546], [5.277, 9.12, 10.285], [6.646, 4.465, 9.571], [2.431, 1.623, 6.78], [10.278, 2.245, 7.224], [0.465, 1.385, 11.384], [8.409, 0.838, 10.246], [3.51, 1.493, 7.972], [5.62, 2.829, 5.333], [5.017, 1.381, 7.438], [7.39, 7.35, 11.786], [6.633, 4.349, 11.227], [8.871, 6.285, 5.674], [3.882, 5.407, 11.024], [0.892, 1.106, 9.859], [7.275, 6.494, 6.015], [6.887, 0.422, 10.693], [10.387, 7.293, 12.003], [2.263, 4.556, 7.27], [8.531, 4.134, 7.6], [8.646, 9.934, 9.517], [10.399, 9.663, 6.537], [6.222, 5.468, 5.26], [3.064, 0.186, 8.781], [1.006, 8.278, 12.63], [7.186, 9.444, 6.596], [8.93, 9.199, 18.049], [3.626, 9.933, 23.796], [7.198, -0.142, 16.242], [8.938, 7.773, 19.67], [8.862, 2.286, 21.795], [7.122, 7.493, 23.751], [7.128, 9.936, 23.799], [5.373, 3.534, 23.379], [5.196, 2.44, 19.659], [7.124, 0.875, 22.274], [9.057, 1.222, 18.132], [7.039, 1.472, 19.9], [3.623, 2.24, 23.746], [0.085, -0.17, 18.408], [3.628, 6.12, 22.273], [8.875, -0.244, 21.985], [3.657, 6.362, 20.195], [3.622, 4.683, 23.804], [3.537, 8.878, 19.799], [1.868, 2.28, 21.793], [0.128, 4.68, 23.808], [8.87, 7.534, 21.793], [5.377, -0.243, 21.981], [3.414, 3.632, 19.646], [8.277, 3.942, 18.59], [5.416, 9.425, 18.214], [1.839, 2.356, 19.719], [7.112, 6.352, 20.114], [0.11, 6.489, 14.682], [5.377, 8.785, 23.371], [5.371, 2.283, 21.79], [4.877, 2.856, 16.358], [7.123, 4.685, 23.808], [9.038, 2.501, 19.638], [7.134, 5.556, 16.145], [0.118, 2.238, 23.749], [8.872, 3.535, 23.383], [5.403, 7.936, 19.697], [5.376, 5.004, 21.989], [3.674, 1.069, 20.103], [7.125, 6.123, 22.278], [5.308, 6.614, 18.142], [6.616, 3.337, 15.478], [1.879, 8.782, 23.371], [0.129, 6.117, 22.276], [7.28, -0.087, 18.124], [3.372, 4.077, 16.769], [1.884, 7.529, 21.786], [7.117, 2.242, 23.751], [3.632, 7.491, 23.744], [8.876, 5.008, 21.996], [1.824, 7.568, 19.668], [3.625, 0.871, 22.271], [3.781, 5.255, 18.407], [0.119, 6.434, 20.158], [8.74, 6.676, 17.987], [0.149, 1.065, 20.174], [0.133, 7.488, 23.743], [7.204, 8.938, 19.848], [1.876, 5.002, 21.986], [8.876, 8.786, 23.376], [1.836, 1.142, 18.118], [8.599, 4.407, 14.726], [0.126, 9.929, 23.802], [7.117, 5.488, 18.22], [3.622, -0.232, 18.298], [0.314, 3.491, 19.332], [1.873, -0.246, 21.982], [0.124, 0.87, 22.276], [1.874, 3.534, 23.379], [0.184, 5.617, 12.436], [5.378, 7.532, 21.786], [8.558, 8.147, 15.551], [2.122, 6.309, 18.119], [1.8, 9.485, 16.656], [0.203, 5.435, 13.954], [4.292, 1.9, 14.874], [6.841, 1.257, 13.595], [1.722, 1.554, 14.916], [0.322, 4.092, 14.271], [9.533, 3.414, 14.44], [1.807, 8.974, 17.982], [0.132, 4.991, 17.177], [5.617, 3.988, 18.407], [4.927, 1.466, 17.875], [0.176, 8.929, 19.86], [9.464, 2.12, 14.464], [3.012, 9.924, 16.266], [7.412, 4.43, 15.44], [1.408, 0.39, 12.336]]}, "run_times": ["melt and quench of 2 cells with the learned potential PET-MAD, 64 runs (162 atoms): 3,363 to 5,382 s each on 4 vCPUs (AMD EPYC).", "r²SCAN relaxation, 128 runs (162 atoms): 277 to 1,927 s each on 16 vCPUs (AMD EPYC, Intel Xeon).", "HSE06 single point, 4 runs (162 atoms): 402 to 919 s each on 16 vCPUs (AMD EPYC, Intel Xeon)."]}